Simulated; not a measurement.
{"formula": "Sc4GeSe2", "space_group": "Cmcm", "property": "relaxed structure and formation energy", "method": {"name": "r²SCAN", "program": "dft", "known_error": "On compounds other than oxides and halides in our tests, it missed measured formation enthalpies by 0.06 eV per atom and volumes by 1.6% on average. Its competing phases and elements may have used one too. Put on one zero, their energies agreed within 0.13 meV per atom in nine of ten, but about one magnetic run in fifty ended in another state."}, "notes": ["A learned potential took the relaxation's first steps, and DFT finished it. No distortion of lower symmetry was looked for, except any that an order of spins or orbitals brings, so the crystal may be unstable against one.", "The hull is built from a list of measured and predicted phases of these elements, in the same method. Most of those were relaxed by a learned potential and then loosely by DFT, which in a few left the potential's cell as it was.", "In our tests the cohesive energies of 22 transition metals missed by 0.4 eV per atom on average, and a compound carries its elements' errors in proportion.", "The states at the Fermi level are averaged over about 0.1 eV.", "A label such as Sc1 counts that element's sites, in the structure's order.", "The formation energy is relative to hcp Sc (ferromagnetic in r²SCAN, unlike the real metal; the moments lower it by about 40 meV per atom), diamond Ge and trigonal Se.", "Our list of phases has no other structure of this formula, so none was compared."], "caution": "Some of these results are doubtful; see the notes after them.", "structure": {"cell": {"a": 3.825, "b": 12.401, "c": 12.529}, "sites": [["Sc", "4a", 0, 0, 0], ["Sc", "4c", 0, 0.4531, 0.25], ["Sc", "8f", 0, 0.2769, 0.6284], ["Ge", "4c", 0, 0.1071, 0.25], ["Se", "8f", 0, 0.3625, 0.0623]], "relaxed_in": "r²SCAN", "before_relaxation": {"source": "a calculated one from the Alexandria database", "space_group": "Cmcm", "cell": {"a": 3.842, "b": 12.412, "c": 12.571}, "sites": [["Sc", "4a", 0, 0, 0], ["Sc", "4c", 0, 0.4541, 0.25], ["Sc", "8f", 0, 0.2775, 0.628], ["Ge", "4c", 0, 0.1076, 0.25], ["Se", "8f", 0, 0.3621, 0.0632]]}}, "values": {"formation_energy_eV_per_atom": -1.319, "energy_above_hull_meV_per_atom": 80, "cohesive_energy_eV_per_atom": 4.9, "band_gap_eV": 0.0, "states_at_fermi_level_per_eV_per_atom": 0.65, "unenhanced_sommerfeld_coefficient_mJ_per_K2_per_mol_of_atoms": 1.54, "density_g_per_cm3": 4.59, "volume_Å3_per_atom": 21.23, "magnetic_order": "ferromagnetic", "kind_of_order_is_decided_in_this_method": false, "net_moment_μB_per_formula_unit": 0.56, "dimensions_of_bonding": 3, "is_polar": false, "nearest_neighbours_Å": {"Sc–Se": 2.61, "Sc–Ge": 2.7}, "neighbours": {"Sc1": "4 Se at 2.68 Å and 2 Ge at 3.40 Å [ScSe₄ square]", "Sc2": "2 Se at 2.61 Å, 2 Ge at 2.70 Å and 12 Sc at 3.68 to 3.83 Å", "Sc3": "3 Se (1 at 2.62 and 2 at 2.71 Å), 2 Ge at 2.84 Å and 11 Sc (1 at 3.05 and 10 at 3.68 to 3.83 Å)", "Ge": "8 Sc (2 at 2.70, 4 at 2.84 and 2 at 3.40 Å)", "Se": "6 Sc at 2.61 to 2.71 Å [SeSc₆ octahedron]"}, "shortest_distances_of_other_pairs_Å": {"Ge–Ge": 3.83}, "lowest_mixture_of_other_formulas": [{"formula": "ScSe", "space_group": "P6_3/mmc", "share_of_atoms": 0.571, "formation_energy_eV_per_atom": -1.836, "structure_is_by_analogy": true}, {"formula": "Sc5Ge3", "space_group": "P6_3/mcm", "share_of_atoms": 0.381, "formation_energy_eV_per_atom": -0.919, "structure_is_from": "the Materials Project"}, {"formula": "Sc", "share_of_atoms": 0.048}], "energy_above_that_mixture_meV_per_atom": 80}, "notes_on_the_results": {"notes": ["The ScSe in the mixture lies 33 meV per atom below a measured form, which is in space group Fm-3m (COD 1537916).", "The magnetic order is undecided, since the lowest states are too close to rank with confidence. DFT often gives a metal weak moments that the real one lacks, so this one's may not be real."]}, "run_times": {"relaxation_and_ground_state": ["The learned potential PET-MAD, first guess at the structure, which DFT may not use (14 atoms): 11 s on 4 vCPUs (AMD EPYC).", "r²SCAN single point, 7 runs (14 atoms): from 18 s (108 k-points, light settings) to 68 s (108 k-points, spin-polarised, light settings) on 4 vCPUs (AMD EPYC), summing to 5.1 min.", "r²SCAN single point, 7 runs: from 12 s (14 atoms, 324 k-points) to 92 s (14 atoms, 324 k-points, spin-polarised) on 16 vCPUs, summing to 5.2 min.", "r²SCAN relaxation, 4 runs (14 atoms, 180 k-points, spin-polarised): from 33 s (2 steps) to 99 s (6 steps) on 16 vCPUs, summing to 4.0 min.", "r²SCAN single point with band energies (14 atoms, 324 k-points, bands at 147 k-points, spin-polarised): 79 s on 16 vCPUs (AMD EPYC).", "Together these used 3.2 vCPU-hours."]}}